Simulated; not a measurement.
{"formula": "Ag2Au6Zn3", "space_group": "C2/m", "property": "Bader charges", "method": {"name": "r²SCAN, with Bader's analysis of the density", "program": "our DFT code", "known_error": "In our tests on over 100 crystals, our DFT code's and VASP's mean charges of an element differed by 0.01 e in the median, and by about 0.3 e at most, in perchlorates, where our DFT code's match a calculation with all the electrons."}, "notes": ["Sites are numbered by element in the order of the structure's list, and are given only where an element's atoms differ by 0.05 e or more.", "A Bader charge is not an oxidation state: in a salt it's usually smaller, and in an alloy it also counts how the atoms share the space.", "Our own script averages the atoms' charges, and gives any maximum of the density on a bond between two like atoms of a non-metal or metalloid to those atoms.", "Electrons between the atoms, as in an electride, count as an atom's unless the density has a maximum there.", "The values leave out spin–orbit coupling."], "structure": {"cell": {"a": 9.6, "b": 3.656, "c": 10.772, "beta": 106}, "sites": [["Ag", "4i", 0.1929, 0, 0.2775], ["Au", "4i", 0.2927, 0, 0.9162], ["Au", "4i", 0.372, 0, 0.5433], ["Au", "4i", 0.4523, 0, 0.1875], ["Zn", "2a", 0, 0, 0], ["Zn", "4i", 0.0879, 0, 0.636]], "relaxed_in": "r²SCAN", "starting_structure": "a calculated one from the Alexandria database"}, "values": {"mean_charges_e": {"Ag": 0.13, "Au": -0.36, "Zn": 0.62}, "charges_of_unlike_sites_e": {"Au1": -0.3, "Au2": -0.42, "Au3": -0.36, "Zn1": 0.66, "Zn2": 0.61}, "mean_basin_volumes_Å3": {"Ag": 15.8, "Au": 19.2, "Zn": 11.7}}, "ground_state": {"method": "r²SCAN", "program": "our DFT code", "energy_above_hull_meV_per_atom": 26, "magnetic_order": "none"}, "run_times": {"this_property": ["Our DFT code, r²SCAN single point with Bader charges (11 atoms, 540 k-points): 20 s on 16 vCPUs (AMD EPYC)."]}}